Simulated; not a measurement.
{"material": "amorphous SiO₂/largely crystalline HfO₂ with an oxide layer of 75% Ca and 25% Sn", "family": "dipole layers between amorphous silica and largely crystalline hafnia", "design": {"dopant": "Sn", "codopant": "Ca", "share": 75}, "added_cations_1e14_per_cm2": {"Ca": 5.44, "Sn": 1.81}, "method": "Learned potentials made this structure. NEP89 quenched the two films, and PET-MAD relaxed them, and then, with every mass set to 25 u, melted the middle of the stack at 5000 K, held it at 3200 K for 4.5 ps, cooled it to 1400 K in 9 ps and then to 100 K, and relaxed it. r²SCAN at 500 eV (PAW, Γ point, dipole correction) then relaxed it for up to 12 steps, towards 0.12 eV/Å. Atoms tagged 0 stayed where the potentials put them, and those tagged 2 moved as one body. The undoped stacks' and crystalline oxides' values were calculated beforehand in the DFT code, with the same PAW files. A threshold shift is the vacuum step of a blank, which is the same stack with a layer of HfO₂, less this stack's.", "check_against_measurements": "This method missed its check: for six elements, differences between mean shifts were 0.32 V off, where 0.25 was allowed and predicting no change gives 0.44. That supports a large change's direction, and not its size. The other quantities are unchecked. No measured shift was compared for Ca. No measured shift was compared for Sn.", "limits": "There is no silicon channel, gate metal or fixed charge, and the layer was put at the interface by hand. The potentials have no explicit long-range electrostatics. PET-MAD's energies favour large dipoles more than r²SCAN's do, so it probably exaggerates differences between layers. The slab's free faces can set its gap. The melt's height is fixed by an assumed volume for each oxide, which the added thickness mostly repeats.", "note": "This is one small glass. Its step scatters from glass to glass by 0.6 to 1.2 V, depending on the layer, so only the mean of many is a prediction. A state's shares are as the DFT code divides it among the atoms, and another division would give other shares.", "zero_of_the_shifts": "The blank only adds HfO₂ to HfO₂, which should shift nothing, yet its vacuum step lies 0.26 ± 0.05 V from that of the stack with no layer, for an unknown cause. So the zero of these shifts is unsure by about that much, and those from the blank were mostly more negative than the measured ones.", "threshold_shift_of_all_cells_V": {"mean": -0.666, "standard_error": 0.08, "cells": 123, "mean_from_the_stack_with_no_layer": -0.394}, "r2SCAN": {"vacuum_step_hafnia_less_silica_eV": -2.287, "slab_gap_eV": 2.449, "highest_filled_state_shares": {"Si": 0.04, "O": 0.94, "Hf": 0.0, "Ca": 0.02, "Sn": 0.0}, "lowest_empty_state_shares": {"Si": 0.0, "O": 0.52, "Hf": 0.22, "Ca": 0.02, "Sn": 0.25}, "threshold_shift_V": 0.204, "largest_force_left_eV_per_angstrom": 0.594, "dopants": {"Ca": {"effective_coordination_number": 5.04, "oxygen_bond_angstrom": 2.377, "share_of_its_oxygens_on_Si": 0.59, "share_of_its_oxygens_on_Hf": 0.66}, "Sn": {"effective_coordination_number": 4.96, "oxygen_bond_angstrom": 2.02, "share_of_its_oxygens_on_Si": 0.3, "share_of_its_oxygens_on_Hf": 0.7}}, "Si_O_Si_bridges": 37, "oxygens_on_one_Si": 22, "O_O_bonds": 0}, "structure_from_the_learned_potentials": {"cell_angstrom": [10.5, 10.5, 29.0], "elements": "Si Si Si O O Si O Si O O O O O Si O Si O Si O O O Si O O Si O O O O O Si Si Si O Si Si O Si O O O O Si O Si O O O O O Si Si O O O Si Si O O O Si O O Si O O O O O O O O Hf O O O Hf O O O O O O O O O O O Hf Hf O O O O Hf O Hf Hf Hf Hf Hf O O O O Hf O Hf O Hf Hf O O O O Hf O O Hf O Hf Hf Hf O O Hf Hf O Hf Hf O O O O Hf O O O O O O O O O O O O Ca Ca O O O Sn Ca Ca O Ca O Ca Sn O O", "tags": "100000100111101010100010000011111100110000011010001111111110111101101000122212212212222111111221112121211212122211211122211221112212212111221221111111111111111111", "positions_angstrom": [[4.515, 5.417, 11.972], [4.351, 6.326, 8.996], [2.448, 8.462, 8.148], [2.838, 4.144, 6.308], [7.627, 9.33, 5.45], [5.653, 1.527, 7.897], [5.033, 0.896, 9.245], [7.677, 0.293, 6.144], [6.146, 0.677, 6.578], [8.136, 3.081, 11.851], [1.636, 7.319, 17.529], [4.035, 6.156, 10.591], [5.631, 7.493, 15.273], [7.079, 5.138, 6.25], [1.004, 1.051, 12.982], [1.261, 4.443, 6.557], [1.824, 3.447, 10.491], [0.442, 7.311, 6.498], [2.69, 0.745, 10.763], [1.574, 8.473, 6.764], [0.241, 3.421, 5.756], [9.214, 2.897, 6.073], [0.494, 6.66, 15.125], [8.537, 1.519, 5.414], [8.112, 7.9, 6.08], [5.745, 7.101, 8.838], [7.882, 7.853, 7.701], [10.353, 6.924, 7.949], [9.822, 4.106, 10.253], [1.494, 8.806, 12.196], [0.23, 7.328, 9.526], [10.255, 0.668, 13.946], [7.526, 6.214, 11.72], [0.983, 6.033, 10.211], [7.291, 6.694, 8.69], [4.309, 4.074, 6.986], [4.419, 9.373, 10.897], [1.76, 6.444, 16.093], [3.362, 9.729, 8.496], [4.557, 2.524, 7.298], [8.149, 4.062, 5.688], [8.451, 0.153, 7.562], [8.473, 1.536, 8.431], [9.794, 8.007, 10.616], [3.878, 10.476, 9.84], [7.405, 5.312, 7.842], [1.364, 8.511, 9.345], [3.285, 7.091, 8.062], [7.002, 2.208, 8.5], [9.685, 7.836, 5.646], [7.73, 1.807, 12.71], [9.477, 4.009, 11.819], [7.83, 6.381, 10.152], [6.167, 5.374, 11.976], [7.484, 7.635, 12.481], [4.246, 7.441, 14.45], [5.294, 1.011, 14.03], [9.202, 1.114, 9.798], [6.19, 10.241, 14.541], [4.376, 4.826, 8.421], [3.513, 2.924, 15.432], [4.12, 6.376, 13.24], [2.43, 2.989, 14.275], [0.824, 4.454, 9.754], [0.984, 4.418, 8.177], [4.65, 1.672, 15.386], [8.873, 5.48, 12.34], [9.368, 2.627, 7.671], [8.956, 1.675, 13.776], [7.318, 6.586, 5.516], [1.026, 5.926, 5.92], [5.529, 4.662, 6.06], [0.92, 9.665, 19.495], [3.713, 6.324, 21.764], [6.2, 1.078, 23.523], [3.713, 9.823, 21.766], [6.375, 2.932, 19.465], [6.243, 6.324, 21.566], [0.996, 6.32, 21.587], [7.289, 4.834, 18.892], [6.2, 4.575, 23.52], [3.401, 1.07, 23.584], [4.975, 4.554, 19.863], [8.64, 8.072, 23.586], [0.955, 4.57, 23.543], [6.2, 8.08, 23.516], [8.97, 2.817, 21.772], [0.06, 2.781, 17.782], [9.371, 1.003, 17.37], [6.537, 8.909, 16.383], [5.005, 8.043, 19.848], [10.242, 4.489, 19.962], [2.142, 4.766, 19.17], [6.242, 9.831, 21.562], [2.252, 6.321, 23.167], [1.986, 4.905, 16.509], [3.529, 8.184, 18.288], [2.324, 2.613, 12.19], [10.088, 1.069, 22.067], [1.125, 2.894, 19.515], [7.493, 9.822, 23.151], [5.281, 2.873, 17.795], [0.997, 9.822, 21.586], [3.966, 8.938, 13.948], [7.601, 0.075, 17.217], [2.252, 2.819, 23.166], [4.406, 4.231, 15.779], [10.085, 4.568, 22.069], [10.2, 9.819, 17.894], [7.493, 6.322, 23.153], [2.252, 9.821, 23.167], [8.969, 9.82, 21.77], [2.263, 7.983, 19.791], [4.896, 9.668, 17.528], [6.245, 2.82, 21.564], [7.721, 9.296, 13.428], [8.117, 2.322, 18.702], [0.129, 1.058, 19.895], [7.493, 2.818, 23.153], [3.4, 8.071, 23.583], [4.831, 4.573, 22.047], [9.062, 4.249, 18.074], [0.839, 6.37, 19.397], [0.997, 2.815, 21.584], [3.716, 2.822, 21.768], [3.633, 4.332, 17.869], [4.006, 1.097, 18.055], [3.859, 3.96, 12.178], [4.83, 8.075, 22.045], [4.832, 1.073, 22.047], [2.96, 2.256, 19.281], [0.956, 8.072, 23.544], [8.639, 4.568, 23.584], [7.019, 7.766, 18.034], [10.086, 8.071, 22.069], [4.382, 6.273, 17.952], [2.574, 10.129, 18.374], [5.33, 1.104, 19.714], [0.956, 1.073, 23.544], [8.642, 1.068, 23.585], [4.07, 0.974, 12.973], [8.97, 6.321, 21.774], [3.399, 4.573, 23.582], [8.636, 3.829, 16.201], [0.275, 3.702, 12.748], [10.398, 0.909, 15.57], [7.401, 0.344, 12.157], [0.111, 10.203, 10.704], [0.328, 3.614, 15.18], [2.865, 2.465, 16.861], [8.165, 8.578, 15.281], [9.917, 6.033, 17.957], [3.137, 9.73, 12.368], [0.094, 7.311, 12.747], [6.708, 9.751, 19.361], [10.212, 8.056, 19.956], [6.506, 3.402, 15.71], [6.39, 2.202, 13.63], [9.714, 7.871, 16.722], [6.014, 6.351, 19.258], [3.111, 7.165, 15.58], [9.7, 9.708, 13.415]]}, "structure_after_r2SCAN": {"cell_angstrom": [10.5, 10.5, 29.0], "elements": "Si Si Si O O Si O Si O O O O O Si O Si O Si O O O Si O O Si O O O O O Si Si Si O Si Si O Si O O O O Si O Si O O O O O Si Si O O O Si Si O O O Si O O Si O O O O O O O O Hf O O O Hf O O O O O O O O O O O Hf Hf O O O O Hf O Hf Hf Hf Hf Hf O O O O Hf O Hf O Hf Hf O O O O Hf O O Hf O Hf Hf Hf O O Hf Hf O Hf Hf O O O O Hf O O O O O O O O O O O O Ca Ca O O O Sn Ca Ca O Ca O Ca Sn O O", "tags": "100000100111101010100010000011111100110000011010001111111110111101101000122212212212222111111221112121211212122211211122211221112212212111221221111111111111111111", "positions_angstrom": [[4.482, 5.292, 11.881], [4.351, 6.326, 8.996], [2.448, 8.462, 8.148], [2.838, 4.144, 6.308], [7.627, 9.33, 5.45], [5.653, 1.527, 7.897], [5.085, 0.87, 9.238], [7.677, 0.293, 6.144], [6.146, 0.677, 6.578], [7.953, 3.294, 11.91], [1.654, 7.214, 17.252], [3.999, 6.164, 10.594], [5.87, 6.936, 15.103], [7.079, 5.138, 6.25], [0.841, 1.263, 12.72], [1.261, 4.443, 6.557], [1.684, 3.373, 10.54], [0.442, 7.311, 6.498], [2.832, 0.69, 10.746], [1.574, 8.473, 6.764], [0.241, 3.421, 5.756], [9.214, 2.897, 6.073], [0.683, 6.809, 14.781], [8.537, 1.519, 5.414], [8.112, 7.9, 6.08], [5.745, 7.101, 8.838], [7.882, 7.853, 7.701], [10.353, 6.924, 7.949], [9.721, 4.202, 10.298], [1.644, 8.787, 12.32], [0.242, 7.311, 9.51], [10.177, 0.784, 13.738], [7.398, 6.376, 11.666], [0.99, 6.002, 10.216], [7.291, 6.694, 8.69], [4.309, 4.074, 6.986], [4.514, 9.238, 10.764], [1.88, 6.496, 15.776], [3.362, 9.729, 8.496], [4.557, 2.524, 7.298], [8.149, 4.062, 5.688], [8.451, 0.153, 7.562], [8.473, 1.536, 8.431], [9.831, 7.959, 10.649], [3.966, 10.416, 9.804], [7.405, 5.312, 7.842], [1.392, 8.482, 9.37], [3.285, 7.091, 8.062], [7.002, 2.208, 8.5], [9.685, 7.836, 5.646], [7.582, 1.945, 12.671], [9.318, 4.214, 11.87], [7.839, 6.366, 10.129], [6.125, 5.415, 12.042], [7.123, 7.84, 12.212], [4.464, 7.166, 14.334], [5.336, 0.982, 14.081], [9.179, 1.119, 9.809], [6.311, 10.264, 14.539], [4.376, 4.826, 8.421], [3.507, 2.832, 15.265], [3.942, 6.054, 13.251], [2.488, 2.828, 14.051], [0.745, 4.413, 9.76], [0.984, 4.418, 8.177], [4.446, 1.419, 15.4], [8.691, 5.691, 12.394], [9.368, 2.627, 7.671], [8.842, 1.751, 13.682], [7.318, 6.586, 5.516], [1.026, 5.926, 5.92], [5.529, 4.662, 6.06], [1.002, 9.539, 19.088], [3.635, 6.247, 21.372], [6.122, 1.001, 23.131], [3.635, 9.747, 21.374], [6.355, 2.844, 19.073], [6.165, 6.248, 21.174], [0.918, 6.243, 21.195], [7.303, 4.734, 18.696], [6.122, 4.498, 23.128], [3.323, 0.993, 23.192], [4.929, 4.521, 19.517], [8.562, 7.995, 23.194], [0.877, 4.494, 23.151], [6.122, 8.004, 23.124], [8.892, 2.74, 21.38], [-0.017, 2.816, 17.356], [9.45, 0.853, 17.23], [6.651, 8.698, 16.136], [4.993, 7.952, 19.498], [10.217, 4.412, 19.59], [2.151, 4.573, 18.798], [6.164, 9.754, 21.17], [2.174, 6.244, 22.775], [2.117, 4.948, 16.086], [3.564, 8.101, 17.861], [2.513, 2.371, 12.017], [10.01, 0.992, 21.674], [1.097, 2.784, 19.087], [7.415, 9.745, 22.759], [5.115, 2.847, 17.575], [0.919, 9.745, 21.194], [4.54, 8.624, 13.655], [7.819, -0.32, 17.077], [2.174, 2.743, 22.774], [4.462, 4.128, 15.446], [10.007, 4.492, 21.677], [10.432, 9.647, 17.429], [7.415, 6.245, 22.761], [2.174, 9.744, 22.775], [8.891, 9.743, 21.378], [2.287, 7.886, 19.444], [5.015, 9.527, 17.177], [6.167, 2.743, 21.172], [7.683, 9.407, 13.178], [8.045, 2.25, 18.209], [-0.096, 0.941, 19.313], [7.415, 2.741, 22.761], [3.322, 7.994, 23.191], [4.753, 4.497, 21.655], [8.989, 4.245, 17.67], [0.844, 6.269, 19.044], [0.919, 2.738, 21.192], [3.638, 2.746, 21.376], [3.718, 4.39, 17.534], [3.97, 0.987, 17.716], [4.002, 3.768, 11.933], [4.752, 7.998, 21.653], [4.754, 0.997, 21.654], [2.703, 1.653, 19.109], [0.878, 7.996, 23.152], [8.561, 4.491, 23.192], [7.091, 7.592, 17.778], [10.008, 7.995, 21.677], [4.519, 6.229, 17.57], [2.619, 9.912, 17.843], [5.325, 0.996, 19.326], [0.878, 0.996, 23.152], [8.564, 0.991, 23.193], [4.172, 0.791, 12.962], [8.892, 6.244, 21.382], [3.321, 4.496, 23.19], [8.566, 4.281, 15.792], [0.05, 4.088, 12.867], [10.411, 0.913, 15.346], [7.173, 0.53, 12.055], [0.074, 10.206, 10.786], [0.398, 3.58, 15.028], [2.759, 2.559, 16.707], [8.168, 8.435, 14.886], [9.95, 5.984, 17.612], [3.382, 9.5, 12.337], [0.415, 6.952, 12.518], [6.676, 9.623, 19.029], [10.225, 7.983, 19.576], [6.631, 4.59, 14.68], [6.287, 2.296, 13.707], [9.767, 7.805, 16.326], [6.053, 6.274, 18.973], [3.28, 7.334, 15.495], [9.637, 9.874, 13.096]]}, "run_times": ["melt and quench of 2 cells with the learned potential PET-MAD, 64 runs (162 atoms): 1,901 to 6,134 s each on 4 vCPUs (AMD EPYC, Intel Xeon).", "r²SCAN relaxation, 128 runs (162 atoms): 123 to 1,045 s each on 16 vCPUs (AMD EPYC, Intel Xeon).", "HSE06 single point, 4 runs (162 atoms): 644 to 1,051 s each on 16 vCPUs (Intel Xeon)."]}